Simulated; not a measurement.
{"formula": "Bi2O2S", "space_group": "P-3m1", "property": "Seebeck coefficient against doping and temperature", "of": {"carriers": "electrons"}, "method": {"name": "Boltzmann equation at a constant relaxation time, on HSE06's bands with spin–orbit coupling, as our own script fitted them to its levels and r²SCAN's", "program": "The DFT code and BoltzTraP2 26.3.1", "known_error": "In our only tests with gaps over 1 eV in r²SCAN, on three oxides and TiCoSb, whose gaps reach 2.2 eV, it fell short of all 14 measured coefficients, typically by a third."}, "notes": ["BoltzTraP2 interpolated the bands from 393 k-points that symmetry leaves distinct, and misses further points near the edges by about 1 meV.", "Each mass is that of one parabolic band with as many electrons and the same conductivity or Seebeck coefficient.", "The values without an axis are for grains of all orientations side by side.", "While one sign of carrier conducts, the coefficient depends on how the relaxation time changes with energy, and not on its length. The second set of values has scattering in proportion to the density of states, which in doped crystals missed measurements by more, nearly always falling short, and sometimes had the wrong sign.", "Doping only moves the Fermi level in the static crystal's bands, which is crude at 10²¹ per cm³. Phonon drag and polarons are left out, and whether the crystal can be so doped or so heated isn't calculated.", "The remaining notes are on the crystal's structure and ground state.", "Without spin–orbit coupling, the gap in r²SCAN of a compound of Pb, Bi or Po can be far wider than the real one, as it is in PbTe and Bi₂Te₃.", "With spin–orbit coupling a gap in r²SCAN is usually too narrow, so it needn't be nearer the real one than the gap without."], "caution": "Some of these results are doubtful; see the notes after them.", "values": {"net_doping_per_cm3": [1e+18, 1e+19, 1e+20, 1e+21], "seebeck_coefficient_microvolt_per_K": {"300 K": [-412, -227, -142, -66], "600 K": [-609, -416, -257, -120], "900 K": [-712, -515, -327, -160]}, "seebeck_coefficient_with_scattering_by_density_of_states_microvolt_per_K": {"300 K": [-342, -157, -21, -27], "600 K": [-452, -258, -96, -45], "900 K": [-542, -346, -168, -67]}, "seebeck_coefficient_by_axis_microvolt_per_K": {"a": {"300 K": [-410, -224, -142, -66], "600 K": [-607, -415, -257, -121], "900 K": [-711, -514, -326, -160]}, "c": {"300 K": [-417, -232, -143, -66], "600 K": [-612, -419, -258, -120], "900 K": [-713, -516, -327, -160]}}, "conductivity_over_relaxation_time_1e18_per_ohm_m_s": {"300 K": [0.055, 0.54, 5.2, 58], "600 K": [0.054, 0.54, 5.5, 54], "900 K": [0.052, 0.52, 5.2, 49]}, "conductivity_over_relaxation_time_by_axis_1e18_per_ohm_m_s": {"a": {"300 K": [0.056, 0.54, 5.1, 57], "600 K": [0.054, 0.54, 5.4, 53], "900 K": [0.052, 0.52, 5.1, 48]}, "c": {"300 K": [0.054, 0.53, 5.4, 60], "600 K": [0.055, 0.55, 5.6, 56], "900 K": [0.054, 0.54, 5.4, 50]}}, "undoped_seebeck_coefficient_microvolt_per_K": {"900 K": -414}, "undoped_seebeck_coefficient_with_scattering_by_density_of_states_microvolt_per_K": {"900 K": -821}, "undoped_seebeck_coefficient_by_axis_microvolt_per_K": {"a": {"900 K": -350}, "c": {"900 K": -552}}, "undoped_conductivity_over_relaxation_time_1e18_per_ohm_m_s": {"900 K": 0.00013}, "undoped_conductivity_over_relaxation_time_by_axis_1e18_per_ohm_m_s": {"a": {"900 K": 0.00013}, "c": {"900 K": 0.00012}}, "undoped_carriers_of_each_sign_per_cm3": {"900 K": 1700000000000000.0}, "fermi_level_above_the_conduction_band_bottom_eV": {"300 K": [-0.06, 0.01, 0.13, 0.29], "600 K": [-0.19, -0.06, 0.08, 0.27], "900 K": [-0.36, -0.18, 0.01, 0.24]}, "conductivity_mass_in_electron_masses": {"300 K": [0.51, 0.52, 0.54, 0.49], "600 K": [0.52, 0.52, 0.52, 0.52], "900 K": [0.54, 0.54, 0.54, 0.57]}, "seebeck_mass_in_electron_masses": {"300 K": [0.53, 0.56, 1.2, 2.2], "600 K": [1.2, 1.3, 1.7, 2.3], "900 K": [1.8, 1.8, 1.9, 2.2]}, "highest_power_factor_over_relaxation_time_1e10_W_per_m_K2_s": {"300 K": 27, "600 K": 79, "900 K": 130}, "doping_at_that_power_factor_per_cm3": {"300 K": 5e+20, "600 K": 9e+20, "900 K": 1e+21}, "seebeck_coefficient_at_that_power_factor_microvolt_per_K": {"300 K": -94, "600 K": -125, "900 K": -160}, "with_a_coefficient_of_at_least_100_microvolt_per_K": {"highest_power_factor_over_relaxation_time_1e10_W_per_m_K2_s": {"300 K": 27}, "doping_at_that_power_factor_per_cm3": {"300 K": 4e+20}, "seebeck_coefficient_at_that_power_factor_microvolt_per_K": {"300 K": -102}}, "gap_of_these_bands_eV": 1.83}, "structure": {"cell": {"a": 3.964, "c": 6.794}, "sites": [["Bi", "2d", "1/3", "2/3", 0.2788], ["O", "2d", "1/3", "2/3", 0.6205], ["S", "1a", 0, 0, 0]], "relaxed_in": "r²SCAN", "starting_structure": "a calculated one from the Open Quantum Materials Database"}, "ground_state": {"method": "r²SCAN", "program": "dft", "energy_above_hull_meV_per_atom": 40, "magnetic_order": "none"}, "notes_on_the_results": {"notes": ["The bands are r²SCAN's, corrected by a fit to HSE06's own levels at 60 k-points. Near the edges the fit misses a point that is left out of it by about 1 meV, on average.", "The bands have a gap of 1.83 eV, against a gap of 1.46 eV in r²SCAN with spin–orbit coupling.", "Within 0.3 eV of their bottom, the conduction bands have minima at A (one valley), at a point near k = (0.19, 0.19, 0) (6 valleys, 0.15 eV higher) and at L (3 valleys, 0.17 eV higher). Here k is in the reciprocal axes of the conventional cell. Valleys with a barrier of under 15 meV between them count as one.", "The undoped values hang on the gap, and the coefficient above all on the assumption that electrons and holes have the same relaxation time. At 900 K they hold only for a perfect crystal, since a real one's defects can outnumber so few carriers. At 900 K the coefficient can be tens of μV/K off, since the sums count no state over 18 kT from the Fermi level. At 300 and 600 K the gap is too wide for the sums to give them.", "The highest power factor is sought among the dopings of 10¹⁷ to 10²¹ per cm³ that give the coefficient the carriers' own sign, and leave the Fermi level within 0.5 eV of the gap. At 900 K it is still rising at one of those limits. At 300 K its coefficient is under 100 μV/K in size, so the carriers' own conduction of heat would leave a poor thermoelectric.", "The remaining notes are on the crystal's structure and ground state.", "The crystal lies 40 meV per atom above another structure of this formula, one from the Materials Project in space group Pnnm."]}, "run_times": {"this_property": ["r²SCAN+SOC single point with band energies, 3 runs (5 atoms, 144 k-points): from 12 s (bands at 12 k-points) to 21 s (bands at 54 k-points) on 4 vCPUs (Intel Xeon), summing to 47 s.", "r²SCAN+SOC single point with band energies, 2 runs (5 atoms, 144 k-points): 10 s (bands at 173 k-points) and 24 s (bands at 219 k-points) on 16 vCPUs (Intel Xeon).", "Gaussian-process model of a hybrid's correction to the bands, 3 runs: 1 to 2 s each on 4 vCPUs (AMD EPYC), summing to 5 s.", "HSE06+SOC single point with band energies, 2 runs (5 atoms, 75 k-points, light settings): 21 s (bands at 20 k-points) and 80 s (bands at 28 k-points) on 16 vCPUs.", "BoltzTraP2, band interpolation and Boltzmann transport (5 atoms, 4 bands, 393 irreducible k-points): 8 s on 4 vCPUs (AMD EPYC).", "BoltzTraP2, band interpolation and search for valleys (5 atoms, 4 bands, 393 irreducible k-points): 5 s on 4 vCPUs (AMD EPYC).", "Together these used 40 vCPU-minutes."]}}